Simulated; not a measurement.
{"formula": "C7H5CaNO5", "space_group": "P2_1/c", "property": "spin–orbit splittings at the band edges", "method": {"name": "r²SCAN with spin–orbit coupling", "program": "dft", "known_error": "In our tests on 11 semiconductors with no atom heavier than tellurium, r²SCAN's split-off energies were typically 5% under the measured ones (in Carrier and Wei, arXiv:cond-mat/0403409), while its gaps are usually too narrow, and its spin splittings have had only one test against measurement (Sakano et al., arXiv:1205.3005)."}, "notes": ["The bands, and so the gap, were made self-consistent with spin–orbit coupling, with no atom moved.", "The crystal has an inversion, which with time reversal keeps every level twofold, so no band's spins are split.", "Coordinates of k are in the reciprocal axes of the conventional cell.", "The remaining notes are on the crystal's structure and ground state.", "The gap in r²SCAN+rVV10 is typically 20 to 30% too narrow, by our tests."], "values": {"r²SCAN_gap_without_the_coupling_eV": 4.0, "r²SCAN_gap_with_the_coupling_eV": 4.0, "valence_top_at": "near k = (0.5, 0, −0.33)", "conduction_bottom_at": "zone-boundary point k = (0.5, 0, 0)", "valence_spin_splitting_meV": 0, "valence_spin_splitting_coefficient_α_eV_Å": 0, "conduction_spin_splitting_meV": 0, "conduction_spin_splitting_coefficient_α_eV_Å": 0}, "structure": {"cell": {"a": 11.187, "b": 9.909, "c": 7.814, "beta": 105.36}, "sites": [["Ca", "4e", 0.0983, 0.1569, 0.4848], ["C", "4e", 0.1086, 0.6273, 0.7833], ["C", "4e", 0.2268, 0.1098, 0.1432], ["C", "4e", 0.2469, 0.61, 0.8159], ["C", "4e", 0.2995, 0.5076, 0.7364], ["C", "4e", 0.3252, 0.7086, 0.9127], ["C", "4e", 0.426, 0.5139, 0.7503], ["C", "4e", 0.4509, 0.7023, 0.9248], ["O", "4e", 0.0532, 0.5688, 0.8836], ["O", "4e", 0.0611, 0.7038, 0.6579], ["O", "4e", 0.1395, 0.1547, 0.2022], ["O", "4e", 0.2569, 0.1636, 0.0148], ["O", "4e", 0.2666, 0.0584, 0.6957], ["N", "4e", 0.5008, 0.6083, 0.8419], ["H", "4e", 0.2695, 0.0878, 0.8162], ["H", "4e", 0.2879, 0.7102, 0.4758], ["H", "4e", 0.3481, 0.0832, 0.6768], ["H", "4e", 0.4688, 0.0625, 0.1864], ["H", "4e", 0.5152, 0.7246, 0.5026]], "relaxed_in": "r²SCAN+rVV10", "starting_structure": "a measured one from the Crystallography Open Database"}, "ground_state": {"method": "r²SCAN+rVV10", "program": "dft", "energy_above_hull_meV_per_atom": 181, "magnetic_order": "none"}, "notes_on_the_results": {"notes": ["Without the coupling, neither edge is a threefold level that lies clear of the other bands, so no split-off energy is given."]}, "run_times": {"this_property": ["r²SCAN single point, 2 runs (76 atoms): 10 s (12 k-points) and 17 s (48 k-points) on 16 vCPUs (AMD EPYC).", "r²SCAN single point with band energies, 2 runs (76 atoms, 12 k-points): 23 s (bands at 26 k-points) and 49 s (bands at 64 k-points) on 16 vCPUs (AMD EPYC).", "r²SCAN+SOC single point with band energies (76 atoms, 12 k-points, with a search for the band edges over many further k-points): 45 s on 16 vCPUs (AMD EPYC).", "Together these used 38 vCPU-minutes."]}}